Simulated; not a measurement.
{"formula": "MgMoPt6", "space_group": "P4/mmm", "property": "magnetic ground state among collinear orders", "method": {"name": "r²SCAN", "program": "dft", "known_error": "On metals with no moment on V to Ni or in an f shell in our tests, it told rightly whether a magnet has a net moment or is an antiferromagnet in 4 of 7, gave moments to 7 of 18 that have no magnetic order, and made weak magnets' moments several times too large. Its competing phases and elements may have used any of our builds. Put on one zero, their energies agreed within 0.13 meV per atom in nine of ten, but about one magnetic run in fifty ended in another state."}, "notes": ["The moments are spins alone, and a site's is that within a sphere whose radius is about 0.4 of its atom's shortest bond.", "The values with spin–orbit coupling rest on a further run, with no atom moved and the spins started along c. All the others leave it out.", "r²SCAN can give a metal moments that are too large, or that the real one lacks, and can choose the wrong order."], "caution": "Some of these results are doubtful; see the notes after them.", "structure": {"cell": {"a": 3.931, "c": 7.873}, "sites": [["Mg", "1a", 0, 0, 0], ["Mo", "1b", 0, 0, 0.5], ["Pt", "1c", 0.5, 0.5, 0], ["Pt", "1d", 0.5, 0.5, 0.5], ["Pt", "4i", 0, 0.5, 0.2567]], "relaxed_in": "r²SCAN", "starting_structure": "a calculated one from the Open Quantum Materials Database"}, "values": {"magnetic_order": "antiferromagnetic", "kind_of_order_is_decided_in_this_method": false, "net_moment_μB_per_formula_unit": 0.0, "site_moments_μB": {"Mo": [0.57, -0.57]}, "with_spin_orbit": {"sizes_of_spin_moments_μB": {"Mo": 0.51}}, "without_it_on_the_same_k_points": {"sizes_of_spin_moments_μB": {"Mo": 0.51}}, "list_of_orders": [{"order": "the ground state's order (spins opposed in none of the Mo–Mo pairs at 3.93 Å and all at 7.87 Å)", "energy_meV_per_magnetic_atom": -1.2}, {"order": "spins opposed in none of the Mo–Mo pairs at 3.93 Å and half at 7.87 Å", "energy_meV_per_magnetic_atom": -0.2}, {"order": "parallel spins", "energy_meV_per_magnetic_atom": 0}, {"order": "spins opposed in 1/4 of the Mo–Mo pairs at 3.93 Å and all at 7.87 Å (0.4 μB on Mo)", "energy_meV_per_magnetic_atom": 9.6}, {"order": "spins opposed in all of the Mo–Mo pairs at 3.93 Å and none at 7.87 Å (0.2 μB on Mo)", "energy_meV_per_magnetic_atom": 17.0}]}, "ground_state": {"method": "r²SCAN", "program": "dft", "energy_above_hull_meV_per_atom": 1}, "notes_on_the_results": {"notes": ["By their coarse meshes of k-points, the list's energies can be several meV off.", "The magnetic order is undecided, since the lowest states are too close to rank with confidence. One of them has a net moment of 0.6 μB per formula unit, and the values are for another. Spins are parallel out to 5.56 Å, and opposed in 1/3 of the Mo–Mo pairs at 7.87 Å and in half at 8.80 Å. The spins form alternating (001) layers, 7.9 Å apart.", "This is the lowest state found from nine collinear starts. The list's distances and energies, per Mo, are from rougher runs with fewer k-points, on the structure relaxed from parallel spins. With the full k-points, and relaxed only where that promised a gain, this state lies 3.3 meV per Mo below parallel spins. Relaxing this order promised next to no gain, so its structure is the one to which the parallel start relaxed. The list leaves out the state without moments, which lies at +15.3."]}}